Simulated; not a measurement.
{"formula": "RbHgF5", "space_group": "C2/m", "property": "band gap", "method": {"name": "HSE06, without phonons or spin–orbit coupling, but for the values that name the coupling", "program": "dft", "known_error": "In our tests on 150 semiconductors to which it gave 1 to 4 eV, HSE06 missed the measured gap by 0.3 eV on average, and was up to about 1 eV too narrow in ionic ones."}, "notes": ["The change that spin–orbit coupling makes to the gap is from HSE06 made self-consistent with it.", "In our tests on 16 gaps under 4 eV, HSE06 with the coupling was 0.2 eV narrower than measured on average, and it can be 1 eV narrower in an ionic crystal.", "Coordinates of k are in the reciprocal axes of the conventional cell.", "The remaining notes are on the crystal's structure and ground state.", "The ground state's two gaps alone don't show whether spin–orbit coupling has inverted the bands."], "values": {"band_gap_eV": 1.28, "gap_type": "indirect", "valence_top_at": "Γ", "conduction_bottom_at": "zone-boundary point k = (0, 1, 0)", "least_direct_gap_eV": 1.35, "least_direct_gap_at": "zone-boundary point k = (0, 1, 0)", "band_gap_with_spin_orbit_eV": 1.36, "least_direct_gap_with_spin_orbit_eV": 1.42}, "structure": {"cell": {"a": 10.853, "b": 8.692, "c": 7.658, "beta": 135.24}, "sites": [["Rb", "4i", 0.2035, 0, 0.4053], ["Hg", "4e", 0.25, 0.25, 0], ["F", "4i", 0.159, 0, 0.9986], ["F", "8j", 0.0057, 0.2895, 0.7033], ["F", "8j", 0.2119, 0.308, 0.2024]], "relaxed_in": "r²SCAN", "starting_structure": "a calculated one from the Alexandria database"}, "ground_state": {"method": "r²SCAN", "program": "dft", "energy_above_hull_meV_per_atom": 1, "band_gap_eV": 0.07, "band_gap_with_spin_orbit_eV": 0.13, "magnetic_order": "none"}, "run_times": {"this_property": ["HSE06 single point (14 atoms, 4×4×4 k-mesh): 10 s on 16 vCPUs (AMD EPYC).", "HSE06 single point with band energies, 3 runs (14 atoms): from 13 s (3×3×3 k-mesh, bands at 5 k-points) to 17 s (45 k-points, bands at 5 k-points) on 16 vCPUs (AMD EPYC), summing to 43 s.", "HSE06+SOC single point with band energies (14 atoms, 45 k-points, bands at 1 k-point): 1.8 min on 32 vCPUs (Intel Xeon).", "Together these used 71 vCPU-minutes."]}}